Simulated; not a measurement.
{"formula": "Zr2VN2", "space_group": "C2/m", "property": "relaxed structure and formation energy", "method": {"name": "r²SCAN", "program": "dft", "known_error": "On compounds other than oxides and halides in our tests, it missed measured formation enthalpies by 0.06 eV per atom and volumes by 1.6% on average. Its competing phases and elements may have used any of our builds. Put on one zero, their energies agreed within 0.13 meV per atom in nine of ten, but about one magnetic run in fifty ended in another state."}, "notes": ["A learned potential took the relaxation's first steps, and DFT finished it. No distortion of lower symmetry was looked for, except any that an order of spins or orbitals brings, so the crystal may be unstable against one.", "The hull is built from a list of measured and predicted phases of these elements, in the same method. Most of those were relaxed by a learned potential and then loosely by DFT, which in a few left the potential's cell as it was.", "In our tests the cohesive energies of 22 transition metals missed by 0.4 eV per atom on average, and a compound carries its elements' errors in proportion.", "The states at the Fermi level are averaged over about 0.1 eV.", "A label such as Zr1 counts that element's sites, in the structure's order.", "The formation energy is relative to ω-Zr (lower in r²SCAN than its usual form), bcc V and N₂ molecules.", "Our list of phases has no other structure of this formula, so none was compared."], "structure": {"cell": {"a": 10.047, "b": 4.643, "c": 6.149, "beta": 115.75}, "sites": [["Zr", "4i", 0.0246, 0, 0.2732], ["Zr", "4i", 0.3222, 0, 0.8911], ["V", "4i", 0.3614, 0, 0.3939], ["N", "4i", 0.1724, 0, 0.0898], ["N", "4i", 0.4923, 0, 0.7432]], "relaxed_in": "r²SCAN", "before_relaxation": {"source": "a calculated one from the Alexandria database", "space_group": "C2/m", "cell": {"a": 10.112, "b": 4.669, "c": 6.187, "beta": 115.61}, "sites": [["Zr", "4i", 0.0235, 0, 0.2714], ["Zr", "4i", 0.3232, 0, 0.8931], ["V", "4i", 0.3605, 0, 0.3933], ["N", "4i", 0.173, 0, 0.091], ["N", "4i", 0.4926, 0, 0.7407]]}}, "values": {"formation_energy_eV_per_atom": -1.524, "energy_above_hull_meV_per_atom": 38, "cohesive_energy_eV_per_atom": 6.65, "band_gap_eV": 0.0, "states_at_fermi_level_per_eV_per_atom": 0.38, "unenhanced_sommerfeld_coefficient_mJ_per_K2_per_mol_of_atoms": 0.9, "density_g_per_cm3": 6.72, "volume_Å3_per_atom": 12.92, "magnetic_order": "none", "dimensions_of_bonding": 3, "is_polar": false, "nearest_neighbours_Å": {"V–N": 1.97, "Zr–N": 2.21}, "neighbours": {"Zr1": "4 N (1 at 2.22, 1 at 2.25 and 2 at 2.33 Å), 5 V (2 at 2.98, 2 at 3.11 and 1 at 3.13 Å) and 8 Zr at 3.04 to 3.67 Å", "Zr2": "5 N at 2.21 to 2.32 Å, 4 V (1 at 2.94, 2 at 3.01 and 1 at 3.25 Å) and 9 Zr at 3.18 to 3.67 Å", "V": "3 N (1 at 1.97, 1 at 1.99 and 1 at 2.00 Å), 1 V at 2.51 Å and 9 Zr at 2.94 to 3.25 Å", "N1": "1 V at 2.00 Å and 5 Zr at 2.22 to 2.32 Å", "N2": "2 V at 1.97 and 1.99 Å (79° apart) and 4 Zr (1 at 2.21, 1 at 2.26 and 2 at 2.33 Å)"}, "lowest_mixture_of_other_formulas": [{"formula": "ZrN", "space_group": "P6_3/mmc", "share_of_atoms": 0.8, "formation_energy_eV_per_atom": -1.953, "structure_is_from": "our own calculations"}, {"formula": "V", "share_of_atoms": 0.2}], "energy_above_that_mixture_meV_per_atom": 38}, "notes_on_the_results": {"notes": ["Through its 4 N, Zr1 shares edges with 5 Zr, and corners with 4 Zr (Zr–N–Zr 88 to 179°) and 6 V. Through its 5 N, Zr2 shares edges with 7 Zr and 1 V, and corners with 4 Zr (Zr–N–Zr 88 to 179°) and 5 V. Through its 3 N, V shares edges with 1 Zr and 1 V, and corners with 11 Zr.", "The ZrN in the mixture lies 16 meV per atom below a measured form, which is in space group Fm-3m (COD 1538058).", "No lower state came from starting with parallel or opposed spins. The first, coarse run had moments, which died in the relaxation."]}, "run_times": {"relaxation_and_ground_state": ["The learned potential PET-OMat, first guess at the structure, which DFT may not use (10 atoms): 12 s on 4 vCPUs (AMD EPYC).", "r²SCAN single point, 4 runs (10 atoms): from 12 s (288 k-points, light settings) to 19 s (72 k-points, spin-polarised) on 4 vCPUs (AMD EPYC), summing to 61 s.", "r²SCAN single point, 9 runs: from 7 s (10 atoms, 288 k-points, spin-polarised, light settings) to 32 s (20 atoms, 144 k-points, spin-polarised, light settings) on 16 vCPUs (AMD EPYC), summing to 2.2 min.", "r²SCAN relaxation, 2 runs (10 atoms, 288 k-points, spin-polarised, 7 steps): 16 to 17 s each on 16 vCPUs (AMD EPYC).", "r²SCAN single point with band energies (10 atoms, 400 k-points, bands at 463 k-points): 16 s on 16 vCPUs (AMD EPYC).", "Together these used 53 vCPU-minutes."]}}